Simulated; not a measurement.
{"title": "The residual resistivity of RuSi (CsCl type) with a long-range order of 0.75", "composition, at.%": {"Si": 50.0, "Ru": 50.0}, "the perfect crystal": "RuSi (CsCl type), Pm-3m (221)", "series": ["The residual resistivity of RuSi (CsCl type) as it loses its order", "The residual resistivity of silicides with a long-range order of about 0.75"], "method": "The Kubo–Greenwood formula, summed by our own script on the levels and velocities of plane-wave PAW DFT in VASP 6.6.1, in r²SCAN, PBEsol and LDA, all on structures that PBEsol relaxed at 400 eV on 2×2×2 k-points. Each method has one self-consistent run on each cell, on 8 other inequivalent k-points, at 400 eV, with a Gaussian smearing of 0.1 eV and the PBE PAW datasets Si and Ru. The runs have no spin, and no moments were tried. A periodic cell conducts perfectly by itself, so each one's conductivity, as a mean over directions, was summed with an added scattering rate η of 0.1 to 0.5 eV (a Lorentzian's half width), and fitted to 1/(ρ + aη) + cη. The result is the cells' mean ρ, and the extrapolation is our own. The atoms are at rest, so it leaves out phonons, as well as grain boundaries, surfaces, spin–orbit coupling and localisation beyond the cell.", "structures found by": "Three supercells of different shapes each had 106 Si and 106 Ru sites. In each, 13 random atoms of each element swapped places. The long-range order is 1 less the shares of each element's sites that hold the other, so that 0 is random. Each cell was shaken and relaxed on the learned potential PET-MAD, and PBEsol then relaxed its atoms and its cell. The disorder is frozen in, and wasn't annealed. We didn't calculate whether the crystal would hold so much, or would hold it in this form, so a real film may instead have other defects, clusters or a second phase.", "our tests": "We compared about 680 of our results with about 3 defects for each 100 sites, in PBEsol, with the dilute limit by another method and program, which they needn't match exactly. In hosts with ample carriers, about 530 defects with no spin gave a median of 0.99 times that limit, with four fifths between 0.78 and 1.22 times, and all between 0.3 and 2.5. Another 70 weak scatterers, whose limit is under 5 µΩ·cm, gave 0.8 to 2.3 times, and 34 that were run with spin 0.2 to 1.9. In semimetals and other hosts with few carriers, 46 gave 0.1 to 3.3 times. That leaves out the cases that we call unresolved and ten whose guests lay in another place, and no larger amount was compared. The functionals share these errors, so their spread is no bound on them.", "lab check": "This method narrowly passed its lab check on crystals. r²SCAN (or PBEsol, for three with moments) was off by a factor of 1.32 on average, where our limit for passing is 1.35, against the measured residual resistivities of 21 crystals with 2 to 26% of vacancies or solutes. It gave 0.6 to 1.3 times the measured value, but 3.5 times for one nitride whose perfect crystal is unstable. It put in the right order all ten pairs that differ only in amount, and whose measured values differ by over 20%. None had interstitials or exchanged atoms, and none was of NiAl, TiN, Ru, Mo, Rh or Ir.", "doubts": ["Some of these results are doubtful; see the notes after them."], "results": {"r²SCAN": {"the residual resistivity, in µΩ·cm": 304, "the same from each cell alone, µΩ·cm": [354, 281, 279], "the same from η of 0.2 to 0.6 eV, µΩ·cm": 303, "the same for the perfect crystal, which should give zero, µΩ·cm": 2.0, "states at the Fermi level, per eV and atom": 0.3, "the perfect crystal's states there": 0.12, "energy over the perfect crystal, eV per atom": 0.231}, "PBEsol": {"the residual resistivity, in µΩ·cm": 277, "the same from each cell alone, µΩ·cm": [317, 266, 247], "the same from η of 0.2 to 0.6 eV, µΩ·cm": 275, "the same for the perfect crystal, which should give zero, µΩ·cm": 1.7, "states at the Fermi level, per eV and atom": 0.34, "the perfect crystal's states there": 0.14, "energy over the perfect crystal, eV per atom": 0.234}, "LDA": {"the residual resistivity, in µΩ·cm": 270, "the same from each cell alone, µΩ·cm": [309, 261, 241], "the same from η of 0.2 to 0.6 eV, µΩ·cm": 269, "the same for the perfect crystal, which should give zero, µΩ·cm": 1.7, "states at the Fermi level, per eV and atom": 0.34, "the perfect crystal's states there": 0.14, "energy over the perfect crystal, eV per atom": 0.234}}, "the methods' range, as % of their mean": 12, "each element's rough share of the states at the Fermi level within the atoms' spheres, in r²SCAN, %": {"Si": 10, "Ru": 90}, "the relaxed cells, in PBEsol": {"density, g/cm³": 8.32, "the perfect crystal's density, g/cm³": 8.67, "swelling over the perfect crystal with as many sites, % by volume (unsure by 0.5 points or more)": 4.1, "the largest principal strain of any cell against the perfect crystal, at equal volumes, % (unsure by up to 2 points)": 3.6, "rms move of the atoms from their sites, Å": 0.39, "shortest and typical distance from an atom of the first element to the nearest of the second, Å": {"Ru–Ru": [2.43, 2.78], "Ru–Si": [2.25, 2.39], "Si–Si": [2.27, 2.62]}}, "the first cell": {"vectors, Å": [[0.076, -11.81, 5.891], [2.85, -5.876, -11.684], [14.935, 2.934, 3.094]], "atoms, Å": [["Si", 4.48, -10.72, -7.3], ["Si", 4.43, -16.33, -4.47], ["Si", 4.61, -13.34, -4.41], ["Si", 4.43, -13.2, -1.32], ["Si", 4.42, -10.37, -4.4], ["Si", 4.25, -10.4, -1.47], ["Si", 4.21, -10.52, 1.33], ["Si", 4.8, -10.27, 4.61], ["Si", 3.02, -12.07, 3.29], ["Si", 4.22, -7.45, -7.51], ["Si", 4.31, -7.45, -4.45], ["Si", 4.37, -7.49, -1.35], ["Si", 4.77, -7.4, 4.66], ["Si", 4.19, -4.64, -7.08], ["Si", 4.2, -4.56, -4.41], ["Si", 4.8, -4.98, -0.82], ["Si", 7.44, -10.35, -7.0], ["Si", 3.6, -6.41, 2.63], ["Si", 4.36, -13.54, 1.59], ["Si", 4.88, -1.27, -1.44], ["Si", 4.36, -1.61, 1.28], ["Si", 7.39, -16.05, -4.17], ["Si", 7.33, -13.41, -1.34], ["Si", 5.74, -15.02, -2.52], ["Si", 7.46, -10.41, -4.2], ["Si", 7.77, -10.33, -1.17], ["Si", 7.76, -10.14, 1.36], ["Si", 7.58, -10.03, 4.48], ["Si", 6.27, -11.6, 2.81], ["Si", 7.44, -7.2, -7.1], ["Si", 6.13, -8.73, -8.53], ["Si", 7.4, -7.15, -4.14], ["Si", 6.99, -7.56, -1.59], ["Si", 7.48, -6.94, 1.79], ["Si", 5.96, -8.77, 2.42], ["Si", 10.38, -13.16, -4.22], ["Si", 7.49, -4.44, -6.98], ["Si", 7.36, -3.96, -1.88], ["Si", 7.3, -4.28, 1.69], ["Si", 10.38, -10.34, -7.0], ["Si", 7.84, -1.54, -1.34], ["Si", 7.42, -1.35, 1.57], ["Si", 10.27, -7.34, -7.21], ["Si", 10.37, -16.1, -4.07], ["Si", 10.46, -13.0, -1.1], ["Si", 10.29, -10.37, -4.1], ["Si", 10.48, -10.26, 1.5], ["Si", 10.33, -7.37, -4.23], ["Si", 10.51, -7.79, -1.22], ["Si", 10.55, -7.34, 1.59], ["Si", 10.39, -7.32, 4.64], ["Si", 13.32, -13.07, -4.17], ["Si", 10.43, -4.34, -7.18], ["Si", 10.41, -4.5, -4.29], ["Si", 10.73, -4.42, -1.48], ["Si", 10.45, -4.44, 1.76], ["Si", 9.42, -5.91, -0.13], ["Si", 10.43, -4.38, 4.54], ["Si", 10.23, -1.37, -4.3], ["Si", 10.14, -1.66, 1.3], ["Si", 13.19, -7.36, -7.15], ["Si", 10.37, -10.15, 7.26], ["Si", 13.61, -13.35, -1.38], ["Si", 13.31, -10.22, -4.31], ["Si", 13.27, -10.21, -1.55], ["Si", 13.35, -10.21, 1.86], ["Si", 13.19, -10.16, 4.61], ["Si", 13.37, -7.59, -4.18], ["Si", 13.39, -7.41, -1.24], ["Si", 13.5, -7.35, 1.67], ["Si", 13.42, -7.28, 4.57], ["Si", 16.23, -13.24, -3.94], ["Si", 13.33, -4.46, -7.1], ["Si", 13.25, -4.54, -4.32], ["Si", 13.52, -4.57, -1.34], ["Si", 13.47, -4.42, 1.63], ["Si", 13.44, -4.35, 4.53], ["Si", 16.61, -10.28, -4.32], ["Si", 13.28, -1.48, -4.36], ["Si", 12.96, -1.42, -1.31], ["Si", 13.47, -1.67, 1.46], ["Si", 13.21, -1.45, 4.59], ["Si", 13.89, 1.27, 1.87], ["Si", 11.91, 0.07, 0.3], ["Si", 16.51, -4.11, -7.11], ["Si", 11.66, -0.03, 2.71], ["Si", 16.61, -10.58, -1.1], ["Si", 16.4, -10.36, 1.7], ["Si", 14.71, -11.54, 0.22], ["Si", 1.27, -13.03, 1.64], ["Si", 16.35, -7.38, -4.31], ["Si", 16.59, -7.4, -1.15], ["Si", 15.27, -8.92, -2.46], ["Si", 1.4, -10.32, -1.33], ["Si", 1.58, -10.09, 4.29], ["Si", 16.13, -4.65, -4.13], ["Si", 16.33, -4.58, -1.31], ["Si", 1.38, -7.38, -1.52], ["Si", 1.65, -7.75, 1.62], ["Si", 16.37, -1.34, -4.58], ["Si", 16.21, -1.39, -1.28], ["Si", 14.83, -2.71, -2.93], ["Si", 1.55, -4.53, -1.5], ["Si", 1.76, -4.5, 1.6], ["Si", 1.52, -1.65, -0.98], ["Si", 15.0, -0.24, 3.46], ["Ru", 17.66, -8.67, -5.74], ["Ru", 0.15, -11.67, 5.77], ["Ru", 3.01, -14.66, -5.85], ["Ru", 3.35, -14.8, -2.89], ["Ru", 2.92, -11.78, -5.82], ["Ru", 3.11, -11.91, -2.99], ["Ru", 2.84, -11.89, -0.12], ["Ru", 17.45, -5.8, -5.77], ["Ru", 2.84, -8.84, -5.88], ["Ru", 2.97, -8.88, -2.94], ["Ru", 5.16, -7.02, 0.97], ["Ru", 2.92, -8.94, -0.05], ["Ru", 3.7, -8.87, 2.93], ["Ru", 2.98, -5.84, -8.8], ["Ru", 2.46, -5.9, -5.94], ["Ru", 2.71, -5.97, -3.09], ["Ru", 4.17, -4.39, 1.69], ["Ru", 2.72, -6.04, -0.07], ["Ru", 2.76, -3.02, -5.9], ["Ru", 2.43, -2.81, -3.0], ["Ru", 3.46, -3.03, -0.51], ["Ru", 3.01, 0.1, -0.15], ["Ru", 7.06, -13.62, -3.78], ["Ru", 5.97, -14.7, -6.01], ["Ru", 5.98, -11.8, -5.59], ["Ru", 6.0, -11.54, -2.54], ["Ru", 5.76, -12.06, 0.4], ["Ru", 5.72, -8.92, -6.17], ["Ru", 5.85, -8.84, -3.2], ["Ru", 5.87, -9.31, -0.19], ["Ru", 7.18, -7.69, 4.17], ["Ru", 8.89, -14.7, -5.42], ["Ru", 5.95, -5.63, -8.68], ["Ru", 7.31, -4.37, -4.12], ["Ru", 5.7, -6.02, -5.84], ["Ru", 5.56, -6.04, -2.92], ["Ru", 7.12, -5.6, -0.31], ["Ru", 6.0, -5.59, 3.25], ["Ru", 7.21, -1.78, -3.76], ["Ru", 5.72, -3.11, -5.89], ["Ru", 5.22, -3.25, -2.73], ["Ru", 6.23, -2.82, 0.01], ["Ru", 5.9, -2.7, 2.98], ["Ru", 5.82, 0.08, 0.33], ["Ru", 9.24, -14.6, -2.58], ["Ru", 8.92, -11.74, -5.6], ["Ru", 10.22, -10.25, -0.87], ["Ru", 8.9, -11.79, -2.7], ["Ru", 8.56, -12.13, 0.23], ["Ru", 10.72, -10.43, 4.77], ["Ru", 8.97, -11.56, 3.06], ["Ru", 8.78, -8.8, -5.73], ["Ru", 8.78, -8.78, -2.85], ["Ru", 8.54, -8.19, 0.05], ["Ru", 9.23, -8.72, 2.93], ["Ru", 8.93, -8.68, 6.05], ["Ru", 8.93, -5.73, -8.51], ["Ru", 8.88, -5.94, -5.63], ["Ru", 9.18, -5.89, -2.66], ["Ru", 9.08, -5.85, 3.25], ["Ru", 9.02, -3.05, -5.63], ["Ru", 10.44, -1.25, -1.02], ["Ru", 9.33, -3.04, -2.8], ["Ru", 9.06, -3.47, 0.05], ["Ru", 8.89, -2.92, 2.99], ["Ru", 8.58, 0.28, 0.07], ["Ru", 12.12, -14.77, -2.71], ["Ru", 11.84, -11.65, -5.57], ["Ru", 11.93, -11.82, -2.72], ["Ru", 12.34, -11.75, 0.04], ["Ru", 11.88, -11.86, 2.81], ["Ru", 11.72, -8.75, -5.77], ["Ru", 11.74, -8.9, -2.9], ["Ru", 12.29, -8.89, 0.18], ["Ru", 12.01, -8.65, 3.11], ["Ru", 11.84, -8.49, 6.16], ["Ru", 11.96, -5.89, -8.75], ["Ru", 11.75, -5.87, -5.8], ["Ru", 12.03, -6.01, -2.83], ["Ru", 11.96, -6.04, 0.12], ["Ru", 11.99, -5.75, 3.03], ["Ru", 11.93, -5.71, 5.91], ["Ru", 11.95, -2.93, -5.72], ["Ru", 12.22, -3.06, -2.79], ["Ru", 11.97, -3.23, 0.13], ["Ru", 11.84, -2.69, 2.94], ["Ru", 16.0, -12.99, -1.11], ["Ru", 14.92, -3.44, -8.66], ["Ru", 15.0, -11.28, -2.95], ["Ru", 14.87, -11.9, 2.85], ["Ru", 14.65, -8.79, -5.87], ["Ru", 15.17, -8.93, 0.18], ["Ru", 1.81, -10.61, 1.97], ["Ru", 14.89, -8.86, 3.14], ["Ru", 14.57, -8.81, 6.02], ["Ru", 14.61, -6.02, -5.55], ["Ru", 14.93, -6.35, -2.68], ["Ru", 14.97, -5.98, 0.17], ["Ru", 14.9, -5.79, 3.06], ["Ru", 1.86, -7.2, 3.97], ["Ru", 14.82, -5.91, 5.97], ["Ru", 14.87, -3.19, -5.55], ["Ru", 14.83, -3.02, 0.05], ["Ru", 14.82, -2.71, 3.09], ["Ru", 14.39, -0.03, -0.1], ["Ru", 4.71, -7.8, -10.15]]}, "notes_on_the_results": {"doubts": ["Above about 300 µΩ·cm, localisation and the functionals' too small gaps matter, so the true value may be far higher.", "In the relaxation up to 13% of a cell's atoms on sites moved by over 0.6 Å, so the lattice has partly rebuilt itself, and the name says only how it began.", "A cell changed its shape by 4%, which a film's surroundings might not allow.", "A relaxation stopped early, with forces of up to 0.22 eV/Å and pressures of up to 0.2 GPa."]}, "run_times": ["relaxations with the learned potential PET-MAD, and not DFT, 4 runs (212 atoms): 35 to 910 s each on 4 vCPUs (AMD EPYC, Intel Xeon).", "PBEsol relaxation, in VASP, 10 runs (212 atoms): 320 to 4,753 s each on 32 vCPUs (AMD EPYC, Intel Xeon).", "r²SCAN single point with optical matrix elements, in VASP, 6 runs (212 atoms): 1,211 to 4,223 s each on 32 vCPUs (AMD EPYC, Intel Xeon).", "PBEsol single point with optical matrix elements, in VASP, 6 runs (212 atoms): 935 to 2,473 s each on 32 vCPUs (AMD EPYC, Intel Xeon).", "LDA single point with optical matrix elements, in VASP, 6 runs (212 atoms): 882 to 2,429 s each on 32 vCPUs (AMD EPYC)."]}